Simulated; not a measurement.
{"formula": "CuInSe2", "space_group": "I-42d", "property": "a calculation that gave no result", "of": "the paramagnet's gap, local moment and mass enhancement, from its frontier d bands alone", "method": {"name": "DMFT on the frontier bands, starting from the crystal as relaxed in r²SCAN", "program": "Quantum ESPRESSO 7.5", "settings": {"bands": "r2scan", "kelvin": 600}, "in_general": "Dynamical mean-field theory, by quantum Monte Carlo without magnetic order, on only the r²SCAN d bands at the Fermi level, which must stand apart. U and J come from the constrained RPA, raised by 15% (PBEsol's by 30%) where only some d orbitals count. Only density–density terms are kept. Correlations between atoms, spin–orbit coupling and other bands, which may narrow a gap, are left out. Quantum ESPRESSO gives the bands, our DFT code U and J, w2dynamics the impurity's solution, and TRIQS the lattice sums. Our own scripts choose the bands, run the loop, fit the self-energy, and derive gaps, masses and γ."}, "notes": ["Its times may leave out other runs that it had begun."], "structure": {"cell": {"a": 5.803, "c": 11.672}, "sites": [["Cu", "4a", 0, 0, 0], ["In", "4b", 0, 0, 0.5], ["Se", "8d", 0.2203, 0.25, 0.125]], "relaxed_in": "r²SCAN", "starting_structure": "a measured one from the Crystallography Open Database"}, "notes_on_the_results": {"notes": ["In r²SCAN without spin, each d shell that this method considers has few states near the Fermi level on one side of it, so none counts as open."]}, "run_times": {"this_calculation": ["Quantum ESPRESSO, r²SCAN ground state and orbital-projected bands (8 atoms): 3.5 min on 16 vCPUs (Intel Xeon)."]}}